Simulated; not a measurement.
{"formula": "AgAu4Zn4", "space_group": "I4/m", "property": "Mössbauer parameters", "of": {"nucleus": "197Au"}, "method": {"name": "r²SCAN", "program": "dft", "known_error": "Those of linear gold(I) were 11 to 38% too small, and those of square-planar gold(III) up to 1.9 mm/s off, most of all where the measured one is near zero."}, "notes": ["Spin–orbit coupling is left out, which can move the gradients at and beside Au. In our tests it moved some heavy elements' by next to nothing, and Bi's in Bi₂Se₃ by over half."], "structure": {"cell": {"a": 8.261, "c": 4.261}, "sites": [["Ag", "2a", 0, 0, 0], ["Au", "8h", 0.3016, 0.3551, 0], ["Zn", "8h", 0.0171, 0.6596, 0]], "relaxed_in": "r²SCAN", "starting_structure": "a calculated one from the Alexandria database"}, "values": {"sites": {"Au": {"isomer_shift_mm_per_s": null, "quadrupole_splitting_mm_per_s": 0.55, "Vzz_1e21_V_per_m2": 5.02, "asymmetry": 0.4, "Vzz_axis": "at right angles to c"}}}, "ground_state": {"method": "r²SCAN", "program": "dft", "energy_above_hull_meV_per_atom": 75, "magnetic_order": "none"}, "notes_on_the_results": {"notes": ["The parameters are for atoms at rest. Velocities are for the γ ray of 77.3 keV. The splitting has the sign of eQVzz, for the ground level's tabulated quadrupole moment Q of +547 mb (Stone, IAEA, INDC(NDS)-0833, 2021).", "At Au the isomer shift comes out as +1.68 mm/s.", "By Löwdin's projections in the DFT code, Au's d orbitals hold 9.78 electrons, and dxy + dx²−y² − (dxz + dyz)/2 − dz² is 0.00, with z along the axis of Vzz. These counts move charge from anions to cations, so they compare only between sites with like neighbours, and to about 0.03 electron. A positive imbalance makes Vzz more positive, but uneven p orbitals, which aren't counted, often outweigh it.", "The isomer shift is against a source in Pt, from the density at the nucleus by a straight line that is fitted to the measured shifts of 12 sites. It misses those by nearly a fifth of their range, so the shift isn't given as a value."]}, "run_times": {"this_property": ["r²SCAN single point with electric field gradients (9 atoms, 2,880 k-points): 69 s on 4 vCPUs (Intel Xeon).", "r²SCAN single point with electric field gradients on a coarser k-mesh as a check (9 atoms, 1,296 k-points): 48 s on 4 vCPUs (Intel Xeon).", "r²SCAN single point (9 atoms, 648 k-points): 39 s on 4 vCPUs (Intel Xeon).", "Together these used 10 vCPU-minutes."]}}